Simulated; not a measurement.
{"title": "Selective deposition: binding and first reactions of Hf(MeCp)₂Me(OMe) [methoxo(methyl)bis(methylcyclopentadienyl)hafnium] on Ru(0001), with a quarter layer of O in hcp hollows (2×2)", "notation": "A star marks what is bound to the surface. MeCp is methylcyclopentadienyl, Me is methyl and OMe is methoxo.", "series": [{"series": "Selective deposition: Hf(MeCp)₂Me(OMe) [methoxo(methyl)bis(methylcyclopentadienyl)hafnium] on each surface", "what_changes": "the surface"}, {"series": "Selective deposition: each precursor on Ru(0001), with a quarter layer of O in hcp hollows (2×2)", "what_changes": "the precursor"}], "method": {"slab": "The slab was cut from the bulk crystal, with 4 atomic layers. The lowest 2 are held at the bulk's places. For this record DFT relaxed all but the 32 held atoms of the slab's 68 (Ru₆₄O₄), in a periodic cell of 10.79 by 10.79 Å at 120° (1.01 nm²) that is 30 Å high.", "dft": "Plane-wave PAW DFT, with a cutoff of 540 eV (around which the plane waves fade out), a 3×3 mesh of k-points shifted from Γ by 0.5 and 0.5 of a step, Gaussian smearing of 0.2 eV and a dipole correction. Each gas is one molecule in a box, at the same cutoff. Structures were converged on r²SCAN+rVV10's own forces, to 0.03 eV/Å unless a doubt says otherwise, by our optimiser, in which a learned potential only chooses the next point. Each energy is then a single point with a search for lower electronic states, magnetic ones included. The values in optB88-vdW, rev-vdW-DF2 and RPBE are such single points on r²SCAN+rVV10's structures, and not those methods' own minima or saddles. RPBE has no dispersion term, so can put a state that dispersion binds, as it does a large adsorbed molecule, far too high.", "search_for_poses": "Poses of the whole molecule were proposed by the learned potential PET-MAD-S 1.6.0 and another learned potential, from 240 starts and by brief heating. DFT relaxed 7 of the lowest. The bound state is the lowest that stayed whole, of those and of the reactions' own starts, and a lower one may exist.", "search_for_reactions": "The sorts of reaction were chosen by rule, from the molecule's groups and the face's sites. Each was searched with the potential PET-MAD (PET-MAD-S 1.6, learned from r²SCAN without spin), with D3(BJ) added, from many docked starts at a few sites of each kind and from the lowest poses, by climbing from half-made bonds and by driving them. DFT followed the likeliest paths of the likeliest sorts, going by their tops and by how firmly their products are held. A product is its own path's, and a lower one may lie at another site. A saddle has a negative curvature in DFT, and was followed down on both sides. No barrier was searched for between the gas, the bound state and a path's own start. A lower path, or another reaction altogether, may exist.", "warnings": "The optimiser's points go through the program's interface for dynamics, which can warn of a trajectory's energy whenever the search jumps to an unrelated structure. A real change of electronic state at a given structure shows against its single point, and is then listed as a doubt.", "states": "All of these are r²SCAN+rVV10's, unless a key names another method. An atom's number is its place in the cell, and a bonded neighbour is any atom within about 1.3 times the sum of the covalent radii, which at a saddle can be a mere contact. Energies count from the surface before the step, with any arriving gas far away. An imaginary wavenumber is from DFT's curvature along a direction that the optimiser's model gave, so its size is a lower limit. Where a molecule has no bound empty level, its LUMO is a state of its box. A d band's centre is taken from 10 eV below the Fermi level to 5 eV above. The dipole is the whole cell's, and is positive where its positive end is on top. Lists of vibrations hold the other atoms still, and so can give a smaller imaginary one. Positions are those of the molecule and the atoms that hold it, with the vacuum along +z."}, "known_errors": ["This method's transition states missed our check against measurements: r²SCAN+rVV10 put 18 of 19, mostly of small molecules on silicon and metals, lower against the gas than experiments do, and was off by 0.38 eV on average (76% of their mean size, or 3.7 decades in a rate at 250 °C), and rev-vdW-DF2 by 0.30 eV (59%). A second check judged r²SCAN+rVV10's mean errors by pass marks that we fixed beforehand. Its measurements are mostly of small molecules, and its desorptions mostly of weakly bound ones, near 200 K. The 55 free-energy barriers to desorption from metals were 22% off, mostly too high, which passes, but is no better than guessing one value for all (rev-vdW-DF2 was 30% off, mostly too low, and misses). Without Au and Ag r²SCAN+rVV10's error is 32%, which would miss. The 31 on bare oxides and graphite were 18% off, which passes (rev-vdW-DF2 was 29% off, and misses). The 20 prefactors of desorption were 1.5 decades off, mostly too high, which only just passes, but is no better than guessing one value for all. The 16 free-energy barriers to a first reaction on metals were 26% off, mostly too low, which misses (rev-vdW-DF2 was 26% off, mostly too low, and misses). The 14 free-energy barriers to a layer's decomposition on metals were 51% off, mostly too high, which misses, and is no better than guessing one value for all (rev-vdW-DF2 was 50% off, and misses). The worst was four times too high, in a perfect layer that left its fragments no free site, and 3 more layers gave no value. The 10 chances that a precursor reacts at a collision were 4.2 decades off, too high in 8, which misses, and is no better than guessing one value for all (rev-vdW-DF2 was 4.0 decades off, too high in 8, and misses). About half of those references are our estimates from the dose that saturates a face, whereas the calculation is for its best site. The 12 chances that H₂ or CH₄ reacts at a collision with a metal were 1.6 decades off, too high in 12, which passes (rev-vdW-DF2 was 1.0 decades off, too high in 10, and passes). The 43 full layers' densities were 27% off, which misses. On metals the outcome was right for 42 of 43 molecules that react on heating, and 18 of 27 that leave whole, which misses. Another 5 of its slowest cases hadn't ended. No rate was checked for a precursor of Mo, Ru or Hf, on a native oxide, or for any precursor on a layer.", "In r²SCAN+rVV10, 39 bound states moved by 0.02 eV on average (1% of the binding), and by 0.2 eV at most. The tops of 34 fastest reactions moved by 0.11 eV (11% of the barrier): four were lower by 0.1 to 0.5 eV, and three were higher, the worst by 0.8 and 1.2 eV. Once a slower reaction's top fell by 0.5 eV, which made it the fastest. Both searches share their potentials and their rules for sites, so they can miss the same path.", "Outside the rates, energies are electronic ones, extrapolated to no smearing, with no zero-point, thermal or entropy terms and no spin–orbit coupling. They hold for this slab and coverage, and the slab's size wasn't varied for this case.", "The face is one ideal slab, without steps, defects or impurities other than any that its description names, and it carries one such molecule in each cell.", "These are calculated steps on ideal slabs, and no forecast of whether or where a film grows, even where the methods agree. A rule that we built on such steps called 22 of 50 published cases of selective deposition rightly (44%), where always saying “no selectivity” gets 25."], "doubts": ["Some of these results are doubtful; see the notes after them."], "binding": {"value": {"quantity": "adsorption energy, which is negative where it binds. With its sign turned it's the barrier to desorption, if none lies in the way of adsorption", "eV": {"r²SCAN+rVV10": -1.92, "optB88-vdW": -1.52, "rev-vdW-DF2": -1.31, "RPBE": 1.84}, "agreement": "The slab's 3 methods with dispersion agree on the sign, and span 0.61 eV, or 32% of r²SCAN+rVV10's value. RPBE, without dispersion, has the opposite sign to r²SCAN+rVV10."}, "relaxed_poses_above_the_lowest_in_r²SCAN+rVV10_eV": "0.00 (it reacted), 0.01 (it reacted), 0.74, 0.74, 0.74, 0.74, 0.80. These are the relaxations' own energies, before any search for a lower magnetic state.", "held_by": "1 bond between its Hf and the face's O and 1 bond between its O and the face's Ru", "shortest_distances_Å": {"its Hf to the face's O": 2.2, "its O to the face's Ru": 2.23}, "its_most_stretched_bond": "Hf–O, by 15%", "states": {"the surface alone": {"bonded_neighbours_Å": {"Ru49": "O65 2.00, 9 Ru at 2.54 to 2.86", "O65": "Ru61 2.00, Ru50 2.00, Ru49 2.00"}, "bader_charges_e": {"Ru49": 0.24, "O65": -0.93}, "work_function_eV": 5.29, "d_band_centres_from_the_fermi_level_eV": {"Ru49": -1.88}, "dipole_e_Å": -0.09}, "the free molecule": {"bonded_neighbours_Å": {"Hf69": "O101 1.93, 11 C at 2.26 to 2.56", "O101": "C100 1.39, Hf69 1.93"}, "bader_charges_e": {"Hf69": 2.27, "O101": -1.24}, "homo_lumo_gap_eV": {"r²SCAN+rVV10": 4.4}}, "the bound molecule": {"bonded_neighbours_Å": {"Ru49": "O65 2.12, O101 2.23, 9 Ru at 2.55 to 2.91", "O65": "Ru50 2.02, Ru61 2.02, Ru49 2.12, Hf69 2.20", "Hf69": "O65 2.20, O101 2.22, 11 C at 2.37 to 2.58", "O101": "C100 1.41, Hf69 2.22, Ru49 2.23"}, "bader_charges_e": {"Ru49": 0.37, "O65": -1.08, "Hf69": 2.3, "O101": -1.17, "sum over the atoms from the gas": 0.16}, "work_function_eV": 3.61, "dipole_e_Å": 0.84}}, "vibrations": {"method": "r²SCAN+rVV10, harmonic, with imaginary wavenumbers written as negative", "moving_atoms": "C14H20HfO2", "zero_point_energy_less_the_reactants_eV": -0.0, "wavenumbers_per_cm": [3263, 3249, 3234, 3231, 3215, 3212, 3161, 3154, 3120, 3118, 3064, 3063, 3061, 3036, 3002, 2948, 2942, 2853, 2654, 2614, 1522, 1521, 1492, 1477, 1472, 1466, 1450, 1447, 1445, 1437, 1430, 1427, 1423, 1419, 1409, 1385, 1378, 1319, 1313, 1263, 1261, 1251, 1247, 1168, 1161, 1100, 1090, 1070, 1068, 1061, 1055, 1053, 1051, 1045, 1036, 961, 959, 954, 946, 933, 909, 874, 866, 863, 848, 839, 816, 811, 798, 692, 661, 656, 643, 628, 624, 622, 606, 566, 449, 397, 394, 393, 387, 358, 350, 343, 312, 309, 286, 283, 275, 273, 262, 250, 243, 233, 225, 207, 195, 191, 183, 165, 155, 133, 93, 87, 79, 73, 46, 37, 24]}, "positions_Å": "Ru49 1.44 0.72 12.56; Ru50 -0.01 3.23 12.33; Ru61 -1.45 0.73 12.33; O65 -0.16 1.65 13.58; Hf69 -0.16 1.64 15.78; C70 -0.16 -0.37 17.28; C71 -0.64 -0.88 16.04; C72 0.00 -1.91 15.20; C73 -1.88 -0.26 15.78; C74 -2.20 0.59 16.87; C75 -1.16 0.50 17.81; H76 0.75 -0.67 17.78; H77 0.47 -1.44 14.30; H78 -0.71 -2.67 14.89; H79 0.85 -2.41 15.69; H80 -2.49 -0.42 14.90; H81 -3.10 1.18 16.97; H82 -1.13 0.98 18.77; C83 1.66 2.58 17.24; C84 1.80 3.30 16.02; C85 2.98 3.29 15.13; C86 0.63 4.06 15.85; C87 -0.21 3.87 16.98; C88 0.44 2.98 17.85; H89 2.40 1.92 17.67; H90 3.21 4.29 14.78; H91 2.79 2.59 14.26; H92 3.87 2.87 15.60; H93 0.43 4.71 15.01; H94 -1.16 4.34 17.14; H95 0.09 2.67 18.82; C96 -2.09 2.80 15.03; H97 -1.69 3.64 14.43; H98 -2.63 2.07 14.40; H99 -2.82 3.22 15.73; C100 2.64 0.00 15.42; O101 1.55 0.63 14.79; H102 3.58 0.52 15.22; H103 2.76 -1.04 15.08; H104 2.49 -0.02 16.51"}, "reactions": [{"sort": "scission of its Hf–Me bond", "equation": "Hf(MeCp)₂Me(OMe) → Hf(MeCp)₂(OMe)* + Me*", "reacting_bonds": {"where_the_path's_search_began": "with only the ligand brought to a Ru atom bonded to one O and nine Ru", "bonds_to_break": ["Hf69–C96"], "pairs_that_the_search_drew_together": ["C96–Ru50"]}, "outcome": "One saddle was found on the path. The product has a lower form, which a learned potential found and DFT relaxed, and the way to it wasn't calculated. The reaction energy is that form's.", "doubts": ["Some of these results are doubtful; see the notes after them."], "values": [{"quantity": "barrier, from the bound molecule to the highest saddle", "eV": {"r²SCAN+rVV10": 0.17, "optB88-vdW": 0.13, "rev-vdW-DF2": 0.12, "RPBE": 0.13}, "agreement": "The slab's 3 methods with dispersion span 0.05 eV, or 29% of r²SCAN+rVV10's value."}, {"quantity": "energy of the highest saddle, from the reactants apart", "eV": {"r²SCAN+rVV10": -1.75, "optB88-vdW": -1.39, "rev-vdW-DF2": -1.19, "RPBE": 1.97}, "agreement": "The slab's 3 methods with dispersion agree on the sign, and span 0.56 eV, or 32% of r²SCAN+rVV10's value. RPBE, without dispersion, has the opposite sign to r²SCAN+rVV10."}, {"quantity": "reaction energy with all the products on the surface, from the reactants apart", "eV": {"r²SCAN+rVV10": -2.81, "optB88-vdW": -2.57, "rev-vdW-DF2": -2.31, "RPBE": 0.42}, "agreement": "The slab's 3 methods with dispersion agree on the sign, and span 0.50 eV, or 18% of r²SCAN+rVV10's value. RPBE, without dispersion, has the opposite sign to r²SCAN+rVV10."}], "notes": ["In the potential, 5 of the 16 paths that were found reached the product with no saddle."], "states": [{"state": "the path's start", "is": "a minimum", "energy_eV": -1.92, "lengths_Å": {"Hf69–C96": 2.37, "C96–Ru50": 3.44}, "bonded_neighbours_Å": {"Ru50": "O65 2.02, 9 Ru at 2.53 to 2.91", "Hf69": "O65 2.20, O101 2.22, 11 C at 2.37 to 2.58", "C96": "H99 1.09, H97 1.10, H98 1.11, Hf69 2.37"}, "bader_charges_e": {"Ru50": 0.23, "Hf69": 2.3, "C96": -0.43, "sum over the atoms from the gas": 0.16}, "work_function_eV": 3.61, "dipole_e_Å": 0.84, "other_bonds_since_the_reactants": "Ru49–O101 and O65–Hf69 formed"}, {"state": "the saddle", "is": "a saddle", "energy_eV": -1.75, "lengths_Å": {"Hf69–C96": 2.65, "C96–Ru50": 3.33}, "imaginary_wavenumber_per_cm": 486, "bonded_neighbours_Å": {"Ru50": "O65 2.04, 9 Ru at 2.53 to 2.91", "Hf69": "O65 2.14, O101 2.15, 11 C at 2.51 to 2.65", "C96": "H97 1.08, H98 1.08, H99 1.08, Ru62 2.44, Hf69 2.65"}, "bader_charges_e": {"Ru50": 0.21, "Hf69": 2.31, "C96": -0.47, "sum over the atoms from the gas": 0.28}, "work_function_eV": 3.41, "dipole_e_Å": 0.95, "other_bonds_since_the_reactants": "Ru49–O101, Ru62–C96 and O65–Hf69 formed"}, {"state": "the path's end", "is": "a minimum", "energy_eV": -2.66, "lengths_Å": {"Hf69–C96": 3.9, "C96–Ru50": 3.51}, "bonded_neighbours_Å": {"Ru50": "O65 2.16, 9 Ru at 2.58 to 2.78", "Hf69": "O101 1.92, O65 2.11, 10 C at 2.52 to 2.56", "C96": "H98 1.09, H97 1.09, H99 1.09, Ru62 2.13"}, "bader_charges_e": {"Ru50": 0.17, "Hf69": 2.38, "C96": -0.24, "sum over the atoms from the gas": 0.41}, "work_function_eV": 3.49, "dipole_e_Å": 0.91, "other_bonds_since_the_reactants": "Ru62–C96 and O65–Hf69 formed"}, {"state": "the settled product", "bonded_neighbours_Å": {"Ru50": "O65 2.13, 9 Ru at 2.57 to 2.80", "Hf69": "O101 1.93, O65 2.10, 10 C at 2.51 to 2.60", "C96": "H98 1.09, H97 1.09, H99 1.09, Ru62 2.13"}, "bader_charges_e": {"Ru50": 0.18, "Hf69": 2.38, "C96": -0.25}, "work_function_eV": 3.59, "dipole_e_Å": 0.86}], "vibrations_at_its_top": {"method": "r²SCAN+rVV10, harmonic, with imaginary wavenumbers written as negative", "moving_atoms": "C14H20HfO2", "zero_point_energy_less_the_reactants_eV": -0.03, "wavenumbers_per_cm": [3266, 3249, 3230, 3228, 3213, 3210, 3209, 3202, 3149, 3145, 3119, 3117, 3064, 3062, 3031, 3015, 3008, 2951, 2680, 2627, 1522, 1521, 1492, 1477, 1471, 1464, 1453, 1448, 1446, 1437, 1431, 1422, 1419, 1387, 1383, 1376, 1326, 1318, 1313, 1262, 1259, 1251, 1247, 1170, 1163, 1101, 1090, 1071, 1068, 1060, 1057, 1053, 1047, 1044, 964, 963, 956, 947, 936, 904, 871, 867, 865, 851, 838, 813, 809, 799, 748, 678, 658, 652, 629, 624, 621, 604, 572, 469, 442, 388, 381, 376, 371, 351, 339, 310, 306, 282, 281, 272, 270, 261, 256, 244, 235, 218, 202, 198, 187, 166, 162, 151, 134, 92, 88, 79, 69, 50, 46, 16, -490]}, "positions_Å": {"the saddle": "Ru49 1.45 0.72 12.55; Ru50 0.00 3.22 12.32; Ru62 -2.68 3.11 12.33; Hf69 -0.18 1.64 15.74; C70 -0.25 -0.33 17.30; C71 -0.69 -0.86 16.06; C72 -0.03 -1.91 15.24; C73 -1.91 -0.23 15.75; C74 -2.26 0.64 16.82; C75 -1.25 0.55 17.78; H76 0.65 -0.63 17.83; H77 0.45 -1.45 14.34; H78 -0.74 -2.67 14.93; H79 0.80 -2.39 15.77; H80 -2.51 -0.41 14.86; H81 -3.15 1.25 16.87; H82 -1.24 1.05 18.74; C83 1.58 2.63 17.25; C84 1.75 3.33 16.03; C85 2.95 3.31 15.16; C86 0.57 4.07 15.81; C87 -0.30 3.88 16.91; C88 0.34 3.02 17.82; H89 2.32 1.99 17.71; H90 3.18 4.31 14.80; H91 2.78 2.61 14.29; H92 3.83 2.90 15.65; H93 0.38 4.71 14.95; H94 -1.27 4.33 17.03; H95 -0.03 2.72 18.78; C96 -2.28 2.89 14.72; H97 -1.49 3.55 14.37; H98 -2.46 1.88 14.35; H99 -3.06 3.33 15.32; C100 2.61 0.01 15.53; O101 1.52 0.64 14.89; H102 3.55 0.54 15.33; H103 2.74 -1.02 15.16; H104 2.46 -0.04 16.61", "the settled product": "Ru50 0.00 3.18 12.35; Ru62 -2.70 3.12 12.32; Hf69 0.71 1.44 15.76; C70 0.16 -0.43 17.35; C71 -0.46 -0.78 16.13; C72 -0.10 -1.94 15.26; C73 -1.48 0.17 15.88; C74 -1.48 1.11 16.94; C75 -0.48 0.72 17.86; H76 0.99 -0.96 17.81; H77 0.47 -1.59 14.36; H78 -0.98 -2.49 14.94; H79 0.60 -2.62 15.75; H80 -2.12 0.19 15.02; H81 -2.15 1.95 17.03; H82 -0.24 1.22 18.79; C83 1.69 2.94 17.54; C84 2.66 2.98 16.51; C85 4.07 2.51 16.58; C86 2.05 3.58 15.39; C87 0.72 3.97 15.74; C88 0.50 3.58 17.07; H89 1.85 2.53 18.53; H90 4.40 2.09 15.63; H91 4.20 1.75 17.36; H92 4.73 3.35 16.81; H93 2.57 3.83 14.47; H94 0.02 4.47 15.08; H95 -0.41 3.72 17.63; C96 -2.79 3.20 14.45; H97 -2.97 4.22 14.80; H98 -1.84 2.85 14.84; H99 -3.59 2.55 14.82; C100 3.20 -0.65 15.83; O101 2.27 0.34 15.50; H102 4.16 -0.45 15.34; H103 2.85 -1.64 15.50; H104 3.37 -0.68 16.91"}, "notes_on_the_results": {"doubts": ["Another proposed path, which might be lower, came to nothing in DFT. The path has a hump, at which no saddle was found.", "In the saddle the molecule comes within 2.8 Å of its periodic image, so the values are those of a crowded layer."]}}, {"sort": "scission of its Hf–OMe bond", "equation": "Hf(MeCp)₂Me(OMe) → Hf(MeCp)₂Me* + OMe*", "reacting_bonds": {"where_the_path's_search_began": "with the molecule's Hf brought to an O atom bonded to three Ru, and its O to a Ru atom bonded to one O and nine Ru", "bonds_to_break": ["Hf69–O101"], "pairs_that_the_search_drew_together": ["Hf69–O66", "O101–Ru52"]}, "outcome": "One saddle was found on the path.", "doubts": ["Some of these results are doubtful; see the notes after them."], "values": [{"quantity": "barrier, from the bound molecule to the highest saddle", "eV": {"r²SCAN+rVV10": 0.63, "optB88-vdW": 0.62, "rev-vdW-DF2": 0.62, "RPBE": 0.52}, "agreement": "The slab's 3 methods with dispersion span 0.01 eV, or 2% of r²SCAN+rVV10's value."}, {"quantity": "energy of the highest saddle, from the reactants apart", "eV": {"r²SCAN+rVV10": -1.29, "optB88-vdW": -0.9, "rev-vdW-DF2": -0.69, "RPBE": 2.37}, "agreement": "The slab's 3 methods with dispersion agree on the sign, and span 0.60 eV, or 47% of r²SCAN+rVV10's value. RPBE, without dispersion, has the opposite sign to r²SCAN+rVV10."}, {"quantity": "reaction energy with all the products on the surface, from the reactants apart", "eV": {"r²SCAN+rVV10": -2.17, "optB88-vdW": -1.7, "rev-vdW-DF2": -1.54, "RPBE": 1.46}, "agreement": "The slab's 3 methods with dispersion agree on the sign, and span 0.63 eV, or 29% of r²SCAN+rVV10's value. RPBE, without dispersion, has the opposite sign to r²SCAN+rVV10."}], "states": [{"state": "the saddle", "is": "a saddle", "energy_eV": -1.29, "lengths_Å": {"Hf69–O101": 3.33, "Hf69–O66": 2.06, "O101–Ru52": 2.08}, "imaginary_wavenumber_per_cm": 217, "bonded_neighbours_Å": {"Ru52": "O101 2.08, O66 2.18, 9 Ru at 2.53 to 2.89", "O66": "Hf69 2.06, Ru63 2.10, Ru51 2.11, Ru52 2.18", "Hf69": "O66 2.06, 11 C at 2.28 to 2.59", "O101": "C100 1.40, Ru52 2.08"}, "bader_charges_e": {"Ru52": 0.41, "O66": -1.15, "Hf69": 2.25, "O101": -1.1, "sum over the atoms from the gas": 0.17}, "work_function_eV": 3.45, "dipole_e_Å": 0.93, "other_bonds_since_the_reactants": "Ru64–H91 formed"}, {"state": "the path's end", "is": "a minimum", "energy_eV": -2.17, "lengths_Å": {"Hf69–O101": 4.79, "Hf69–O66": 2.02, "O101–Ru52": 2.88}, "bonded_neighbours_Å": {"Ru52": "O66 2.19, 9 Ru at 2.56 to 2.69", "O66": "Hf69 2.02, Ru52 2.19, Ru51 2.21, Ru63 2.21", "Hf69": "O66 2.02, 11 C at 2.26 to 2.57", "O101": "C100 1.41, Ru53 2.13, Ru49 2.14"}, "bader_charges_e": {"Ru52": 0.2, "O66": -1.17, "Hf69": 2.25, "O101": -1.06, "sum over the atoms from the gas": 0.16}, "work_function_eV": 3.37, "dipole_e_Å": 0.97, "other_bonds_since_the_reactants": "Ru49–O101 and Ru53–O101 formed"}], "notes_on_the_results": {"doubts": ["Another proposed path, which might be lower, came to nothing in DFT. It reacted in another way first.", "In the saddle the molecule comes within 3.0 Å of its periodic image, so the values are those of a crowded layer."]}}], "other_sorts_that_were_searched": [{"sort": "scission of one of its C–H bonds on the face's metal atoms", "equation": "Hf(MeCp)₂Me(OMe) → C₁₄H₁₉HfO* + H*, by C–H scission, on the face's metal atoms", "outcome": "The potential ranked it behind those above, so DFT didn't follow it."}, {"sort": "scission of one of its C–H bonds at the face's O", "equation": "Hf(MeCp)₂Me(OMe) → C₁₄H₁₉HfO* + H*, by C–H scission, with the H going to the face's O", "outcome": "The potential ranked it behind those above, so DFT didn't follow it."}], "rates": {"about": "Rates are by transition-state theory, from each named method's energies on r²SCAN+rVV10's structures, with a value for each temperature. The spread is the range of the methods' logarithms. rev-vdW-DF2 and optB88-vdW are close kin, so their agreement shows little. Gases are ideal, with their translation, rigid rotation, symmetry number and spin. Calculated vibrations are r²SCAN+rVV10's harmonic ones, of the whole molecule and of the surface's light atoms that it engages. A small imaginary one counts as real, and any under 50 cm⁻¹ is raised to that. Estimated vibrations come from a rule of ours, which turns a gas's rigid motions into soft vibrations and is fitted to calculated ones, so their prefactors are only typical ones. On 919 calculated states, most of them outside that fit, it misses the free energy's thermal part by 12% on average (about 13-fold in a rate at 280 °C), and by far more with bulky ligands, so it's shifted to match a like calculated state where there is one. Every site is taken to cover 0.2 nm², to match the calculated one, to ignore its neighbours and to trap each molecule that strikes it while it's empty. Desorption follows from that by detailed balance. “At once” marks a constant over kT/h, about 10¹³ s⁻¹, where this theory fails and no spread is given. A reaction's rate is how fast an unreacted site is converted for good, if that were its only reaction. A product can fall back until its by-product leaves, or until a further step uses it up, which is assumed to take a second. Only the time that a site spends unreacted is counted, so a rate can exceed that step's. The rate includes the wait for a molecule, so it can't exceed the collisions, and methods that all reach that limit may still differ on the barrier. Tunnelling, other conformers and a weakly bound molecule's free gliding are left out, so the spread isn't the whole error. These are single steps on an ideal face, and not rates of growth.", "celsius": [150, 250, 350, 450], "gas_pressure_Pa": 10, "log10_collisions_with_a_site_per_second": [4.1, 4.1, 4.0, 4.0], "the_whole_molecule": {"vibrations": "calculated", "entropy_of_adsorption_J_per_mol_K_at_250_C_and_1_bar": -265, "desorption": {"log10_prefactor_per_second_at_250_C": 21.7, "arrhenius_activation_energy_eV_at_250_C": {"r²SCAN+rVV10": 1.89, "rev-vdW-DF2": 1.28, "optB88-vdW": 1.49}, "log10_rate_constant_per_second": {"r²SCAN+rVV10": [-0.9, 3.4, 6.3, 8.4], "rev-vdW-DF2": [6.4, 9.4, 11.3, 12.7], "optB88-vdW": [3.9, 7.3, 9.6, 11.2], "spread": [7.3, 6.0, 5.0, 4.3]}}, "log10_share_of_sites_taken_if_it_did_not_react": {"r²SCAN+rVV10": [0.0, -0.1, -2.3, -4.4], "rev-vdW-DF2": [-2.3, -5.3, -7.3, -8.7], "optB88-vdW": [-0.2, -3.2, -5.6, -7.2], "spread": [2.3, 5.2, 5.0, 4.3]}}, "reactions": [{"equation": "Hf(MeCp)₂Me(OMe) → Hf(MeCp)₂(OMe)* + Me*", "note": "By r²SCAN+rVV10 at 450 °C its product mostly falls back, so its rate rests on the assumed further step, and would be higher if that is quicker.", "vibrations": "calculated", "over_its_transition_state_from_the_bound_molecule": {"log10_prefactor_per_second_at_250_C": 13.4, "arrhenius_activation_energy_eV_at_250_C": {"r²SCAN+rVV10": 0.18, "rev-vdW-DF2": 0.13, "optB88-vdW": 0.14}, "log10_rate_constant_per_second": {"r²SCAN+rVV10": [11.3, 11.7, 12.0, 12.2], "rev-vdW-DF2": [11.9, 12.2, 12.4, 12.5], "optB88-vdW": [11.7, 12.1, 12.3, 12.4], "spread": [0.6, 0.5, 0.4, 0.3]}}, "log10_reverse_rate_constant_per_second": {"r²SCAN+rVV10": [-1.0, 1.3, 2.9, 4.1], "rev-vdW-DF2": [-1.8, 0.7, 2.4, 3.7], "optB88-vdW": [-2.5, 0.1, 1.9, 3.2], "spread": [1.5, 1.2, 1.0, 0.9]}, "log10_rate_of_first_reaching_its_product_per_site_per_second": {"r²SCAN+rVV10": [4.1, 4.1, 4.0, 4.0], "rev-vdW-DF2": [4.1, 4.1, 4.0, 3.6], "optB88-vdW": [4.1, 4.1, 4.0, 4.0], "spread": [0.0, 0.0, 0.0, 0.4]}, "log10_rate_per_site_per_second_if_it_were_the_only_reaction": {"r²SCAN+rVV10": [4.1, 4.1, 4.0, 3.5], "rev-vdW-DF2": [4.1, 4.1, 2.7, 0.2], "optB88-vdW": [4.1, 4.1, 4.0, 2.0], "spread": [0.0, 0.0, 1.3, 3.3]}}, {"equation": "Hf(MeCp)₂Me(OMe) → Hf(MeCp)₂Me* + OMe*", "note": "By r²SCAN+rVV10 at 350 °C its product mostly falls back, so its rate rests on the assumed further step, and would be higher if that is quicker.", "vibrations": "calculated and estimated", "over_its_transition_state_from_the_bound_molecule": {"log10_prefactor_per_second_at_250_C": 13.4, "log10_rate_constant_per_second": {"r²SCAN+rVV10": [5.8, 7.3, 8.3, 9.0], "rev-vdW-DF2": [6.0, 7.4, 8.4, 9.1], "optB88-vdW": [5.9, 7.4, 8.3, 9.0], "spread": [0.2, 0.1, 0.1, 0.1]}}, "log10_rate_per_site_per_second_if_it_were_the_only_reaction": {"r²SCAN+rVV10": [4.0, 3.8, 1.6, -0.8], "rev-vdW-DF2": [2.2, -1.2, -3.5, -5.2], "optB88-vdW": [3.6, 0.3, -2.2, -4.1], "spread": [1.8, 5.0, 5.1, 4.4]}}]}, "notes_on_the_results": {"doubts": ["The bound molecule comes within 2.8 Å of its periodic image, so its energy includes that contact."]}, "run_times": ["placing of the adsorbate's starts, by geometry alone: 6 s on 4 vCPUs (AMD EPYC).", "relaxations with a learned potential, and not DFT, 2 runs (104 atoms): 5 to 41 s each on one shared H100.", "anneals by molecular dynamics, and relaxations with a learned potential, and not DFT, 3 runs (104 atoms): 29 to 64 s each on one shared H100.", "search for poses with the learned potential PET-MAD-S 1.6.0 and D3 (104 atoms): 1,181 s on 16 vCPUs (Intel Xeon).", "r²SCAN+rVV10 relaxation, with the learned potential PET-MAD choosing the steps, 13 runs (68 to 104 atoms): 106 to 2,026 s each on 16 vCPUs (AMD EPYC, Intel Xeon).", "r²SCAN+rVV10 single point, with a search for lower electronic states, 13 runs (68 to 104 atoms): 981 to 2,927 s each on 16 vCPUs (AMD EPYC, Intel Xeon).", "r²SCAN+rVV10 relaxation of a molecule in the DFT code, with the learned potential PET-MAD choosing the steps (36 atoms): 74 s on 16 vCPUs (AMD EPYC).", "r²SCAN+rVV10 single point of a molecule in the DFT code, with a search for lower electronic states (36 atoms): 57 s on 16 vCPUs (AMD EPYC).", "search for the step's paths with the learned potential PET-MAD and D3(BJ), 4 runs (104 atoms): 1,354 to 6,220 s each on 16 vCPUs (AMD EPYC, Intel Xeon).", "r²SCAN+rVV10 search for saddles and their ends in the DFT code, with the learned potential PET-MAD choosing the steps, 2 runs (104 atoms): 15,219 to 17,248 s each on 32 vCPUs (Intel Xeon).", "rev-vdW-DF2 single point, with a search for lower electronic states, 2 runs (68 to 104 atoms): 409 to 501 s each on 16 vCPUs (AMD EPYC, Intel Xeon).", "optB88-vdW single point, with a search for lower electronic states, 2 runs (68 to 104 atoms): 434 to 687 s each on 16 vCPUs (Intel Xeon).", "RPBE single point, with a search for lower electronic states, 2 runs (68 to 104 atoms): 375 to 452 s each on 16 vCPUs (AMD EPYC).", "rev-vdW-DF2 single point of a molecule in the DFT code, with a search for lower electronic states (36 atoms): 27 s on 16 vCPUs (AMD EPYC).", "optB88-vdW single point of a molecule in the DFT code, with a search for lower electronic states (36 atoms): 40 s on 16 vCPUs (Intel Xeon).", "RPBE single point of a molecule in the DFT code, with a search for lower electronic states (36 atoms): 17 s on 16 vCPUs (AMD EPYC).", "rev-vdW-DF2 single points on 3 structures in the DFT code, with a search for lower electronic states, 2 runs (104 atoms): 1,661 to 4,608 s each on 16 vCPUs (AMD EPYC, Intel Xeon).", "optB88-vdW single points on 3 structures in the DFT code, with a search for lower electronic states, 2 runs (104 atoms): 1,429 to 2,865 s each on 16 vCPUs (AMD EPYC, Intel Xeon).", "RPBE single points on 3 structures in the DFT code, with a search for lower electronic states, 2 runs (104 atoms): 1,314 to 1,356 s each on 16 vCPUs (AMD EPYC).", "r²SCAN+rVV10 force constants by finite differences in the DFT code, 11 runs (36 to 104 atoms): 220 to 15,303 s each on 16 vCPUs (AMD EPYC, Intel Xeon)."]}